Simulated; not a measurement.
{"formula": "CaAuIn2", "space_group": "Cmcm", "property": "dilute substitutional solute", "of": {"solute": "Cu"}, "method": {"name": "r²SCAN supercell, relaxed in a fixed cell and corrected for its strain", "program": "dft", "known_error": "In pure non-magnetic metals, plain r²SCAN missed 22 measured heats of solution by 0.13 eV on average and up to 0.5, 32 changes of volume by 0.6 Å³ and up to 3.8, with transition metals' the worst, and 18 bindings with a vacancy by 0.07 eV and up to 0.2, and all three heats at saturation were 0.3 to 0.7 eV too high; no compound was checked."}, "notes": ["One atom of Cu took the place of one of Au or In or Ca in a supercell of 48 atoms that repeats every 10.9 Å, and the atoms were relaxed in the fixed cell. Each of three unlike sites was calculated.", "The values leave out spin–orbit coupling."], "caution": "Some of these results are doubtful; see the notes after them.", "structure": {"cell": {"a": 4.581, "b": 10.864, "c": 7.6}, "sites": [["Ca", "4c", 0, 0.0749, 0.25], ["Au", "4c", 0, 0.7888, 0.25], ["In", "8f", 0, 0.3645, 0.0509]], "relaxed_in": "r²SCAN", "starting_structure": "a measured one from the Crystallography Open Database"}, "values": {"replaces": "Au", "heat_of_solution_from_its_element_eV": 0.2, "chemical_potential_of_the_replaced_atom_for_that_heat_from_its_element_eV": -0.77, "heat_of_solution_at_saturation_eV": 0.2, "change_of_volume_Å3_per_solute_atom": -5.0}, "ground_state": {"method": "r²SCAN", "program": "dft", "energy_above_hull_meV_per_atom": 0, "magnetic_order": "none"}, "notes_on_the_results": {"notes": ["Its heat of solution on Au is 0.20 eV, counted from fcc Cu (space group Fm-3m). That is for the growth of the host that favours the solute most, with a chemical potential, counted from the element at 0 K, of −0.77 eV for Au, in equilibrium with solid CaIn₂ from the Materials Project. The heat would be 0.62 eV on In and 1.03 eV on Ca, in the growth that favours each. So those differences needn't be site preferences. The Cu prefers the site of Au to that of In by 0.59 eV where the host is grown poorest in Au or Ca, and the site of Au to that of In by 0.10 eV where it is poorest in In. None of the compounds of Cu that were calculated would form first in that growth, so the heat at saturation is the same. The higher the heat at saturation, the less dissolves.", "With the Cu on Au, relaxing moves the nearest atoms: 6 In by 0.09 Å inwards; 3 Ca by under 0.01 Å. The Cu stays on the site, and as nearest neighbours has 6 In at 2.74 to 2.78 Å and 3 Ca at 3.10 to 3.27 Å. By the cell's stress and the host's bulk modulus, each atom of Cu would shrink the crystal by 5.0 Å³, or 21% of a mean atom's volume. The Cu has next to no moment.", "On In the Cu would change the volume by −9.4 Å³, and has 2 In at 2.77 to 2.87 Å, 3 Au at 2.79 Å and 2 Ca at 3.20 Å. On Ca it would change the volume by −4.2 Å³, ends 1.37 Å off the site, and has 4 In at 2.71 Å and 2 Au at 2.86 Å.", "No site between the atoms was calculated. Each cell was relaxed again after the Cu had been pushed 0.3 Å off its place, so that no symmetry could hold it. That lowered the cell's energy by 0.33 eV for the lone Cu on Ca, and the results above are for that form. A lower form may still have been missed. Zero-point motion and the entropy of vibrations are left out."]}, "run_times": {"this_property": ["Choice of a supercell: 2 s on 16 vCPUs (AMD EPYC).", "r²SCAN single point, 11 runs: from 33 s (8 atoms, 864 k-points) to 4.8 min (48 atoms, 144 k-points) on 16 vCPUs (AMD EPYC), summing to 18 min.", "r²SCAN relaxation in a fixed cell, 10 runs (48 atoms, 16 k-points): from 26 s (4 steps) to 78 s (7 steps) on 16 vCPUs (AMD EPYC), summing to 8.4 min.", "Together these used 6.9 vCPU-hours.", "Its runs, timed or not, include those on the perfect crystal, but not any shared ones behind its elements' energies and its competing phases."]}}